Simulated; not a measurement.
{"formula": "BaCoO3", "space_group": "Cmcm", "property": "electric field gradients and quadrupole couplings", "method": {"name": "r²SCAN+U (U = 2.3 eV on Co)", "program": "dft", "known_error": "In our tests on 74 crystals, none a known magnet or with a U, 83 quadrupole couplings lay typically 10% from the measured ones, but small ones can be far off, and in four salts with nearly degenerate d orbitals Fe's Mössbauer splittings were mostly 1.6 to 3 times too large."}, "notes": ["The gradients are for atoms at rest. Vzz is the tensor's principal value of largest size. A coupling is the size of eQVzz/h, for the isotope's tabulated quadrupole moment Q (Stone, IAEA, INDC(NDS)-0833, 2021). A site's number counts its element's sites in the structure's order.", "The gradients are those of the magnetic state, whose order, uneven filling of the orbitals or slight distortion can give a site a gradient or an asymmetry that the structure's symmetry forbids. Where it makes a site's atoms differ, the largest is given. An NQR line leaves out the hyperfine field of that order, which would split it.", "The remaining notes are on the crystal's structure and ground state.", "In our tests on oxides, the gap in r²SCAN with a U missed measured ones by 0.5 eV on average, and was about as often too wide as too narrow.", "r²SCAN+U can choose the wrong magnetic order, or give one to a crystal that really has none."], "caution": "Some of these results are doubtful; see the notes after them.", "values": {"sites": {"Ba": {"Vzz_1e21_V_per_m2": 9.18, "asymmetry": 0.96, "isotope": "137Ba", "quadrupole_coupling_size_MHz": 52.4, "highest_NQR_line_MHz": 30.0}, "Co": {"Vzz_1e21_V_per_m2": 8.86, "asymmetry": 0.12, "Vzz_axis": "along b (towards a neighbouring O)", "isotope": "59Co", "quadrupole_coupling_size_MHz": 90.0, "highest_NQR_line_MHz": 19.3}, "O1": {"Vzz_1e21_V_per_m2": 4.38, "asymmetry": 0.5, "isotope": "17O", "quadrupole_coupling_size_MHz": 2.71, "highest_NQR_line_MHz": 0.778}, "O2": {"Vzz_1e21_V_per_m2": -5.69, "asymmetry": 0.4, "isotope": "17O", "quadrupole_coupling_size_MHz": 3.52, "highest_NQR_line_MHz": 1.03}}}, "structure": {"cell": {"a": 5.894, "b": 9.782, "c": 5.246}, "sites": [["Ba", "4c", 0, 0.1805, 0.25], ["Co", "4c", 0, 0.5438, 0.25], ["O", "4c", 0, 0.7268, 0.25], ["O", "8e", 0.2927, 0, 0]], "relaxed_in": "r²SCAN+U (U = 2.3 eV on Co)", "starting_structure": "a calculated one from the Alexandria database"}, "ground_state": {"method": "r²SCAN+U", "program": "dft", "energy_above_hull_meV_per_atom": 122, "magnetic_order": "antiferromagnetic"}, "notes_on_the_results": {"notes": ["By Löwdin's projections, Co's d orbitals hold 7.03 electrons, and dxy + dx²−y² − (dxz + dyz)/2 − dz² is +0.22, with z along the axis of Vzz. These counts move charge from anions to cations, so they compare only between sites with like neighbours, and to about 0.03 electron. A positive imbalance makes Vzz more positive, but uneven p orbitals, which aren't counted, often outweigh it.", "Where the asymmetry is near 1, Vzz's sign and axis say little.", "The remaining notes are on the crystal's structure and ground state.", "The crystal's relaxation began in space group P2_1/m with 10 atoms in the primitive cell, and ended within 0.03 Å of the higher symmetry of space group Cmcm.", "The crystal lies 122 meV per atom above another structure of this formula, one from the Materials Project in space group P6_3/mmc.", "The electrons with a U may settle in several states, and this is the lowest that a search found in this cell."]}, "run_times": {"this_property": ["r²SCAN+U single point with electric field gradients (10 atoms, 240 k-points, spin-polarised): 36 s on 16 vCPUs (Intel Xeon).", "r²SCAN+U single point (10 atoms, 240 k-points, spin-polarised): 35 s on 16 vCPUs (AMD EPYC).", "Together these used 19 vCPU-minutes."]}}